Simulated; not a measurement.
{"property": "hyperfine couplings of a paramagnetic defect, as ESR and ENDOR would see them", "host": "cubic BN", "formula": "BN", "defect": "C on a site of B next to Mg on a site of B", "symbol": "C_B–Mg_B", "charge": -1, "spin_S": "1/2", "method": "Every coupling is calculated by DFT, and not measured, in the plane-wave PAW program VASP 6.6.1 (a patched build), with the tensors as in Szász, Hornos, Marsman and Gali (Phys. Rev. B 88, 075202). Each is under its method's name: the screened hybrid HSE06; DD-PBE0, an unscreened hybrid with a share of 1/ε∞ = 0.224 of exact exchange (with ε∞ from r²SCAN in our DFT code); the meta-GGA r²SCAN; or the GGA PBEsol. With less exact exchange a trapped carrier tends to spread further. The cell has 216 sites, on r²SCAN's lattice from our DFT code, with the Γ point alone, a cutoff of 405 eV and the PAW files B, C, Mg_pv and N. The starting structure and the spin came from an earlier search over sites, shapes and spins, in r²SCAN and HSE06 in our DFT code. HSE06 relaxed it at that spin, aiming at forces under 0.05 eV/Å. Each method was then made self-consistent at that one structure and spin, from HSE06's orbitals. The contact term includes VASP's perturbative term for the core's polarisation at B, C and N, which VASP finds with a GGA's potential in every method. It leaves out the frozen core's polarisation at Mg. The calculation is scalar-relativistic, with no spin–orbit coupling, and so has no g shift and no orbital term. It has no vibrations either. Nuclear spins, moments and abundances are from EasySpin's table, after Stone (IAEA INDC(NDS)-0658 and 0650).", "lab_check": "For nuclei other than transition-metal guests' own, the method passed its check against 73 measured couplings of 45 centres: HSE06's median error in a coupling's size was 7%, with 65 within 30%. DD-PBE0's was 7%, r²SCAN's 10% and PBEsol's 19%. HSE06's median error in 16 measured quadrupole couplings' sizes was 8%, and 58 of 71 centres had the point group of their source's model. Signs weren't checked, and many of the measured values were read from abstracts or from others' tables. Another 8 measured centres have no finished calculation.", "known_error": "In tests in HSE06 on a few centres, the largest coupling of the atom with the most spin changed by up to 7% in a cell twice as large (5 centres, in SiC, AlN, Si₃N₄ and HfO₂), by up to 3% with a higher cutoff and finer grids (9 centres), and by under 1% when relaxed further (10). In the first two of those tests, weaker couplings changed by up to 11% and 6%. All of those were at the Γ point. For five more centres in smaller cells of InGaZnO₄, In₂O₃ and ZnO, three of them at a mean-value point, the higher cutoff and finer grids changed none by over 4%. In narrower gaps the spin reaches further, and the errors are larger: for Se⁺ in Si, in PBEsol, 512 sites on a mesh changed the nearest Si's coupling by about 20%, and a weaker one by over a factor of two. Each PAW file was tested on a few small radicals or free ions, against all-electron X2C in PySCF in the same functional, with the coupling's operator by our own code. Each isotope below has VASP's error in a for the worst test with s-like spin, and for the worst with pure p or d spin, whose a comes from polarisation alone, where there was such a test. Those errors are percentages of the all-electron HSE06 value, and a positive one lies on the side away from zero. With p or d spin, much of r²SCAN's and PBEsol's difference from HSE06 in a is this error in the core's treatment, so b and the atoms' spins compare the functionals more fairly. The field gradients weren't tested in that way. Quadrupole couplings of B, Zn, Ga, Ge and In may be somewhat off. Searching 61 defects again, with three times the random moves, found a lower state at 7 of their 183 stable charges (4%).", "definitions": "Couplings are for H = S·A·I, with the state's whole spin S, and include the sign of the isotope's magnetic moment. The isotropic part a is the contact term. The axial part b is half of the dipolar principal value of largest size, so an axial tensor has a + 2b along its axis and a − b across it. At g = 2, 28.0 MHz splits a line by 1 mT. Vzz is the electric field gradient's principal value of largest size, and η is |Vxx − Vyy|/|Vzz|. In the methods other than HSE06, b and Vzz are from the principal values whose axes lie nearest to HSE06's. An atom's spin is the net spin, in electrons, of all the space that is nearer to it than to any other atom, so a vacancy's is shared among its neighbours. The parts by angular momentum are those within its PAW sphere, which misses much of a diffuse orbital and can take in some of a neighbour's. Places are in Å from the defect's middle. They and the axes are in the Cartesian frame of the primitive cell below. A small v is a vacancy.", "notes": ["In the search this charge was never the lowest, at any Fermi level in the gap, so it would be seen only out of equilibrium, as after light or irradiation."], "structure_in_HSE06": {"in_words": "One C lies 0.34 Å from a 4-fold site of B, with 3 N at 1.40 to 1.48 Å. One Mg lies on a 4-fold site of B, with 4 N at 1.82 to 1.84 Å. Those two atoms are 2.61 Å apart.", "atoms_as_element_x_y_z_spin": ["C 1.01 0.81 0.11 0.56", "Mg -1.01 -0.81 -0.11 0.01", "N 0.11 0.17 0.96 0.01", "N 1.76 1.83 0.82 0.01", "N 1.71 0.04 -0.94 0.00", "N -2.08 0.20 -1.18 0.00", "N 0.03 -1.91 -1.14 0.00", "N -2.05 -1.91 0.93 0.00", "N -0.23 1.94 -1.12 0.18"]}, "spin_on_all_atoms_by_element": {"HSE06": {"B": 0.17, "C": 0.56, "Mg": 0.01, "N": 0.26}, "DD-PBE0": {"B": 0.17, "C": 0.56, "Mg": 0.01, "N": 0.27}, "r²SCAN": {"B": 0.19, "C": 0.56, "Mg": 0.01, "N": 0.25}, "PBEsol": {"B": 0.24, "C": 0.45, "Mg": 0.01, "N": 0.3}}, "isotopes": {"¹³C": {"I": "1/2", "γ/2π_MHz/T": 10.708, "natural_abundance_percent": 1.07, "tests_on_radicals": {"with s-like spin": {"all_electron_a_in_HSE06_MHz": 288, "VASP's_error_percent": {"HSE06": 1, "r²SCAN": 9, "PBEsol": 5}}, "with pure p spin": {"all_electron_a_in_HSE06_MHz": 83.2, "VASP's_error_percent": {"HSE06": 5, "r²SCAN": 40, "PBEsol": 19}}, "VASP's_error_in_b_in_HSE06_percent": 3}}, "²⁵Mg": {"I": "5/2", "γ/2π_MHz/T": -2.608, "Q_barn": 0.199, "natural_abundance_percent": 10.0, "tests_on_radicals": {"with s-like spin": {"all_electron_a_in_HSE06_MHz": -177, "VASP's_error_percent": {"HSE06": 0, "r²SCAN": -6, "PBEsol": 0}}, "VASP's_error_in_b_in_HSE06_percent": 1}}, "¹⁴N": {"I": "1", "γ/2π_MHz/T": 3.078, "Q_barn": 0.02044, "natural_abundance_percent": 99.632, "tests_on_radicals": {"with s-like spin": {"all_electron_a_in_HSE06_MHz": 127, "VASP's_error_percent": {"HSE06": 2, "r²SCAN": 13, "PBEsol": 5}}, "with pure p spin": {"all_electron_a_in_HSE06_MHz": 26.2, "VASP's_error_percent": {"HSE06": 6, "r²SCAN": 67, "PBEsol": 22}}, "VASP's_error_in_b_in_HSE06_percent": 3}}, "¹¹B": {"I": "3/2", "γ/2π_MHz/T": 13.663, "Q_barn": 0.04059, "natural_abundance_percent": 80.1, "tests_on_radicals": {"with s-like spin": {"all_electron_a_in_HSE06_MHz": 375, "VASP's_error_percent": {"HSE06": 1, "r²SCAN": 2, "PBEsol": 4}}, "with pure p spin": {"all_electron_a_in_HSE06_MHz": -22.0, "VASP's_error_percent": {"HSE06": 99, "r²SCAN": -81, "PBEsol": 5}}, "VASP's_error_in_b_in_HSE06_percent": 2}}}, "about_the_shells": "No symmetry was imposed on the runs. The approximate point group has those of the crystal's operations that keep the nearby atoms within 0.07 Å (0.2 Å in a flexible network, if its bonds match), and the main spins and their couplings within 15%, in HSE06 or on a mesh if one was run. Spins and tensors are averaged over it, since the supercell and its k-point often have less symmetry than the defect. Where they split like nuclei by more than that, the group found is too low. A shell is the nuclei of one element that lie about as far from the defect's middle and whose principal values match within about 5% of the largest, by symmetry or by chance. Its values are their mean, and its place, neighbours and axis are those of one of them. Only the defect's own atoms, those with the most spin and the most strongly coupled are given, and none that lies nearly as close to the defect's image in the next cell. The values are for one frozen structure, whose spin can be gathered on fewer atoms than ESR finds. A real centre that hops or tunnels between like distortions shows their average, and one on another of the host's sites may differ.", "approximate_point_group": "C1", "shells": [{"nucleus": "¹³C", "count": 1, "role": "the defect's own and the one with the most spin in HSE06", "place_Å": "1.01 0.81 0.11", "neighbours": "3 N at 1.40 to 1.48 Å", "spin_on_each_atom": {"HSE06": 0.563, "DD-PBE0": 0.558, "r²SCAN": 0.562, "PBEsol": 0.451}, "spin_in_its_sphere_in_HSE06": {"s": 0.044, "p": 0.377}, "isotropic_a_MHz": {"HSE06": 238, "DD-PBE0": 231, "r²SCAN": 268, "PBEsol": 153}, "core's_part_of_a_in_HSE06_MHz": -87.1, "axial_b_MHz": {"HSE06": 72.3, "DD-PBE0": 71.8, "r²SCAN": 74.8, "PBEsol": 58.1}, "principal_values_in_HSE06_MHz": [382, 166, 165], "axis_of_b_in_HSE06": "0.62 -0.57 0.54"}, {"nucleus": "²⁵Mg", "count": 1, "role": "the defect's own", "place_Å": "-1.01 -0.81 -0.11", "from_the_nearest_atom_with_the_most_spin_Å": 2.61, "neighbours": "4 N at 1.82 to 1.84 Å", "spin_on_each_atom": {"HSE06": 0.005, "DD-PBE0": 0.005, "r²SCAN": 0.005, "PBEsol": 0.007}, "spin_in_its_sphere_in_HSE06": {"s": 0.001, "p": 0.002, "d": 0.001}, "isotropic_a_MHz": {"HSE06": -1.29, "DD-PBE0": -1.29, "r²SCAN": -1.27, "PBEsol": -1.25}, "axial_b_MHz": {"HSE06": -0.31, "DD-PBE0": -0.32, "r²SCAN": -0.33, "PBEsol": -0.35}, "principal_values_in_HSE06_MHz": [-1.91, -1.07, -0.87], "axis_of_b_in_HSE06": "0.25 0.80 0.55", "quadrupole_coupling_eQVzz/h_MHz": {"HSE06": -4.48, "DD-PBE0": -4.46, "r²SCAN": -4.6, "PBEsol": -4.31}, "η_in_HSE06": 0.2}, {"nucleus": "¹⁴N", "count": 1, "place_Å": "-0.23 1.94 -1.12", "from_the_nearest_atom_with_the_most_spin_Å": 2.09, "neighbours": "3 B at 1.49 to 1.50 Å", "spin_on_each_atom": {"HSE06": 0.179, "DD-PBE0": 0.178, "r²SCAN": 0.168, "PBEsol": 0.162}, "spin_in_its_sphere_in_HSE06": {"s": 0.025, "p": 0.125}, "isotropic_a_MHz": {"HSE06": 72.8, "DD-PBE0": 72.2, "r²SCAN": 73.8, "PBEsol": 65.0}, "core's_part_of_a_in_HSE06_MHz": -8.84, "axial_b_MHz": {"HSE06": 9.98, "DD-PBE0": 9.95, "r²SCAN": 9.56, "PBEsol": 8.67}, "principal_values_in_HSE06_MHz": [92.8, 62.8, 62.8], "axis_of_b_in_HSE06": "0.58 -0.57 0.59", "quadrupole_coupling_eQVzz/h_MHz": {"HSE06": -1.68, "DD-PBE0": -1.67, "r²SCAN": -1.65, "PBEsol": -1.02}, "η_in_HSE06": 0.06}, {"nucleus": "¹¹B", "count": 1, "place_Å": "0.85 -0.87 1.76", "from_the_nearest_atom_with_the_most_spin_Å": 2.36, "neighbours": "4 N at 1.50 to 1.58 Å", "spin_on_each_atom": {"HSE06": 0.022, "DD-PBE0": 0.022, "r²SCAN": 0.023, "PBEsol": 0.022}, "spin_in_its_sphere_in_HSE06": {"s": 0.005, "p": 0.012}, "isotropic_a_MHz": {"HSE06": 26.6, "DD-PBE0": 26.5, "r²SCAN": 28.5, "PBEsol": 22.4}, "core's_part_of_a_in_HSE06_MHz": -1.53, "axial_b_MHz": {"HSE06": 2.08, "DD-PBE0": 2.07, "r²SCAN": 2.11, "PBEsol": 1.7}, "principal_values_in_HSE06_MHz": [30.8, 25.2, 23.9], "axis_of_b_in_HSE06": "-0.57 0.68 -0.46", "quadrupole_coupling_eQVzz/h_MHz": {"HSE06": -0.42, "DD-PBE0": -0.42, "r²SCAN": -0.41, "PBEsol": -0.34}, "η_in_HSE06": 0.59}, {"nucleus": "¹¹B", "count": 1, "place_Å": "2.62 -0.89 -0.08", "from_the_nearest_atom_with_the_most_spin_Å": 2.35, "neighbours": "4 N at 1.56 to 1.57 Å", "spin_on_each_atom": {"HSE06": 0.018, "DD-PBE0": 0.018, "r²SCAN": 0.018, "PBEsol": 0.018}, "spin_in_its_sphere_in_HSE06": {"s": 0.003, "p": 0.006}, "isotropic_a_MHz": {"HSE06": 17.5, "DD-PBE0": 17.5, "r²SCAN": 18.9, "PBEsol": 15.1}, "core's_part_of_a_in_HSE06_MHz": -0.55, "axial_b_MHz": {"HSE06": 1.18, "DD-PBE0": 1.17, "r²SCAN": 1.15, "PBEsol": 0.87}, "principal_values_in_HSE06_MHz": [19.9, 17.2, 15.5], "axis_of_b_in_HSE06": "-0.57 0.67 -0.48", "quadrupole_coupling_eQVzz/h_MHz": {"HSE06": -0.18, "DD-PBE0": -0.18, "r²SCAN": -0.19, "PBEsol": -0.19}}, {"nucleus": "¹¹B", "count": 1, "place_Å": "2.64 0.93 1.74", "from_the_nearest_atom_with_the_most_spin_Å": 2.31, "neighbours": "4 N at 1.54 to 1.57 Å", "spin_on_each_atom": {"HSE06": 0.021, "DD-PBE0": 0.021, "r²SCAN": 0.021, "PBEsol": 0.022}, "spin_in_its_sphere_in_HSE06": {"s": 0.003, "p": 0.006}, "isotropic_a_MHz": {"HSE06": 14.7, "DD-PBE0": 14.6, "r²SCAN": 16.0, "PBEsol": 11.9}, "core's_part_of_a_in_HSE06_MHz": -0.78, "axial_b_MHz": {"HSE06": 1.28, "DD-PBE0": 1.27, "r²SCAN": 1.28, "PBEsol": 0.92}, "principal_values_in_HSE06_MHz": [17.3, 14.5, 12.4], "axis_of_b_in_HSE06": "-0.50 0.62 -0.61", "quadrupole_coupling_eQVzz/h_MHz": {"HSE06": 0.28, "DD-PBE0": 0.28, "r²SCAN": 0.3, "PBEsol": 0.32}, "η_in_HSE06": 0.77}, {"nucleus": "¹¹B", "count": 1, "place_Å": "-0.97 0.98 1.71", "from_the_nearest_atom_with_the_most_spin_Å": 2.55, "neighbours": "4 N at 1.54 to 1.59 Å", "spin_on_each_atom": {"HSE06": 0.017, "DD-PBE0": 0.017, "r²SCAN": 0.019, "PBEsol": 0.019}, "spin_in_its_sphere_in_HSE06": {"s": 0.002, "p": 0.009}, "isotropic_a_MHz": {"HSE06": 11.1, "DD-PBE0": 11.1, "r²SCAN": 13.7, "PBEsol": 10.2}, "core's_part_of_a_in_HSE06_MHz": -1.51, "axial_b_MHz": {"HSE06": 1.82, "DD-PBE0": 1.82, "r²SCAN": 1.95, "PBEsol": 1.77}, "principal_values_in_HSE06_MHz": [14.7, 9.78, 8.78], "axis_of_b_in_HSE06": "-0.44 0.45 0.78", "quadrupole_coupling_eQVzz/h_MHz": {"HSE06": 0.3, "DD-PBE0": 0.3, "r²SCAN": 0.31, "PBEsol": 0.28}, "η_in_HSE06": 0.58}, {"nucleus": "¹⁴N", "count": 1, "place_Å": "0.11 0.17 0.96", "from_the_nearest_atom_with_the_most_spin_Å": 1.4, "neighbours": "1 C at 1.40 Å, 2 B at 1.50 to 1.54 Å and 1 Mg at 1.84 Å", "spin_on_each_atom": {"HSE06": 0.013, "DD-PBE0": 0.013, "r²SCAN": 0.01, "PBEsol": 0.019}, "spin_in_its_sphere_in_HSE06": {"s": -0.003, "p": -0.006}, "isotropic_a_MHz": {"HSE06": -7.29, "DD-PBE0": -7.15, "r²SCAN": -6.03, "PBEsol": -4.9}, "core's_part_of_a_in_HSE06_MHz": 0.17, "axial_b_MHz": {"HSE06": 1.19, "DD-PBE0": 1.18, "r²SCAN": 1.18, "PBEsol": 1.05}, "principal_values_in_HSE06_MHz": [-8.6, -8.35, -4.91], "axis_of_b_in_HSE06": "0.61 -0.25 0.75", "quadrupole_coupling_eQVzz/h_MHz": {"HSE06": -4.41, "DD-PBE0": -4.41, "r²SCAN": -4.48, "PBEsol": -4.19}, "η_in_HSE06": 0.58}], "agreement_between_methods": {"about": "Each is against HSE06. The overlap is 1 − Σ|s − s′|/Σ(|s| + |s′|) over all atoms, and is 1 where their spins are the same. The counts and the mean are over the shells above that have a principal value of 5 MHz or more in HSE06, and the mean is of the changes' sizes, in the principal value whose axis lies nearest to that of HSE06's largest. DD-PBE0 has nearly HSE06's share of exact exchange in this host, so their agreement is little test.", "DD-PBE0": {"overlap_of_the_atoms'_spins": 0.99, "shells_with_the_same_sign_of_a": "7 of 7", "same_strongest_shell": true, "mean_change_in_the_largest_principal_value_percent": 1}, "r²SCAN": {"overlap_of_the_atoms'_spins": 0.98, "shells_with_the_same_sign_of_a": "7 of 7", "same_strongest_shell": true, "mean_change_in_the_largest_principal_value_percent": 9}, "PBEsol": {"overlap_of_the_atoms'_spins": 0.87, "shells_with_the_same_sign_of_a": "7 of 7", "same_strongest_shell": true, "mean_change_in_the_largest_principal_value_percent": 19}}, "host_crystal": {"space_group": "F-43m", "primitive_cell_Å": ["1.8049 -1.8049 0.0000", "-1.8049 0.0000 -1.8049", "1.8049 1.8049 0.0000"], "supercell_matrix": [[-3, 0, 3], [-3, 0, -3], [-3, -6, -3]], "nearest_image_Å": 10.8}, "run_times": ["a rough start in PBEsol or PBEsol+U, an HSE06 relaxation, and the couplings in HSE06 and then in the three other methods, in VASP (216 atoms): 2,534 s on 16 vCPUs (AMD EPYC)."]}